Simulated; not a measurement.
{"formula": "KSb3O5", "space_group": "P2_1/c", "property": "Mössbauer parameters", "of": {"nucleus": "121Sb"}, "method": {"name": "r²SCAN", "program": "dft", "known_error": "In our tests its isomer shifts missed 16 measured ones by 0.5 mm/s on average, and its quadrupole couplings missed 83 measured ones of various elements, three of them Sb's, by 10% in the median."}, "notes": ["The parameters are for atoms at rest. Velocities are for the γ ray of 37.13 keV. The coupling is eQVzz, for the ground level's tabulated quadrupole moment Q of −543 mb (Stone, IAEA, INDC(NDS)-0833, 2021). A site's number counts its element's sites in the structure's order.", "The isomer shift is against InSb, from the density at the nucleus by a straight line that is fitted to the measured shifts of 16 sites. In our tests that line put InSb itself at +0.47 mm/s, and not at zero. How well it ranks similar crystals hasn't been tested.", "Spin–orbit coupling is left out, which can move the gradients at and beside Sb. In our tests it moved some heavy elements' by next to nothing, and Bi's in Bi₂Se₃ by over half.", "The remaining notes are on the crystal's structure and ground state.", "The gap in r²SCAN is typically 20 to 30% too narrow, by our tests."], "structure": {"cell": {"a": 7.051, "b": 14.024, "c": 8.05, "beta": 120.36}, "sites": [["K", "4e", 0.0523, 0.2406, 0.45], ["Sb", "4e", 0.0146, 0.0147, 0.7108], ["Sb", "4e", 0.4599, 0.6019, 0.1364], ["Sb", "4e", 0.4893, 0.6439, 0.5747], ["O", "4e", 0.1775, 0.6312, 0.8953], ["O", "4e", 0.196, 0.0384, 0.5909], ["O", "4e", 0.254, 0.0984, 0.9325], ["O", "4e", 0.3361, 0.6562, 0.2889], ["O", "4e", 0.3917, 0.2252, 0.3623]], "relaxed_in": "r²SCAN", "starting_structure": "a measured one from the Crystallography Open Database"}, "values": {"sites": {"Sb1": {"isomer_shift_mm_per_s": -2.45, "quadrupole_coupling_mm_per_s": 17.06, "Vzz_1e21_V_per_m2": -38.9, "asymmetry": 0.14, "Vzz_axis": "at 36° to its shortest bond (to O)"}, "Sb2": {"isomer_shift_mm_per_s": -3.19, "quadrupole_coupling_mm_per_s": 16.05, "Vzz_1e21_V_per_m2": -36.6, "asymmetry": 0.15, "Vzz_axis": "at 46° to its shortest bond (to O)"}, "Sb3": {"isomer_shift_mm_per_s": -2.27, "quadrupole_coupling_mm_per_s": 17.06, "Vzz_1e21_V_per_m2": -38.9, "asymmetry": 0.23, "Vzz_axis": "at 42° to its shortest bond (to O)"}}, "mean_isomer_shift_mm_per_s": -2.64}, "ground_state": {"method": "r²SCAN", "program": "dft", "energy_above_hull_meV_per_atom": 0, "magnetic_order": "none"}, "notes_on_the_results": {"notes": ["By Löwdin's projections, Sb1's valence shell holds 1.64 s and 2.01 p electrons, of which the p orbital along the axis of Vzz holds 0.92 electrons, and the two across it 0.54 each on average; Sb2's valence shell holds 1.67 s and 1.95 p electrons, of which the p orbital along the axis of Vzz holds 0.88 electrons, and the two across it 0.53 each on average; Sb3's valence shell holds 1.64 s and 1.98 p electrons, of which the p orbital along the axis of Vzz holds 0.91 electrons, and the two across it 0.54 each on average. These counts move charge from anions to cations, so they compare only between sites with like neighbours, and to about 0.03 electron. In our tests such counts followed large changes of a gradient, but not always those of about 10%. In a few test crystals an s electron was worth about −19 mm/s of shift, and a p electron +1."]}, "run_times": {"this_property": ["r²SCAN single point with electric field gradients (36 atoms, 60 k-points): 21 s on 16 vCPUs (AMD EPYC).", "r²SCAN single point (36 atoms, 60 k-points): 35 s on 16 vCPUs (AMD EPYC).", "Together these used 15 vCPU-minutes."]}}